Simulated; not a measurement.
{"formula": "Ag3BiTe3", "space_group": "R-3", "property": "refractive index and optical absorption", "method": {"name": "r²SCAN with spin–orbit coupling, by independent particles, with the shift that would give HSE06's gap without the coupling, and without excitons, local fields or phonons", "program": "dft", "known_error": "In our tests it missed 15 measured gaps of compounds of Tl, Pb or Bi by 0.4 eV on average, mostly too low, and eight refractive indices were 4% too high."}, "notes": ["Each transition is smeared by 0.1 eV, which limits how well an onset is placed.", "The remaining notes are on the crystal's structure and ground state.", "The ground state's two gaps alone don't show whether spin–orbit coupling has inverted the bands.", "r²SCAN+rVV10 puts Cu's and Ag's filled d levels too high, so such a compound's gap is typically 0.6 to 1.1 eV too narrow, and can close.", "With spin–orbit coupling a gap in r²SCAN+rVV10 is usually too narrow, unless the bands are inverted, so it needn't be nearer the real one than the gap without."], "structure": {"cell": {"a": 7.717, "c": 22.679}, "sites": [["Ag", "18f", 0.0085, 0.3693, 0.3658], ["Bi", "6c", 0, 0, 0.1681], ["Te", "18f", 0.0005, 0.685, 0.4256]], "relaxed_in": "r²SCAN+rVV10", "starting_structure": "a calculated one from the Alexandria database"}, "values": {"refractive_index_at_long_wavelengths": 4.86, "electronic_permittivity": 23.6, "refractive_index_at_589_nm": 4.01, "refractive_index_at_589_nm_by_polarisation": {"across c": 3.83, "along c": 4.35}, "birefringence_at_long_wavelengths": 0.3, "birefringence_at_589_nm": 0.522, "abbe_number": null, "onset_of_direct_absorption_at_1_per_μm_eV": 0.94, "onset_above_band_gap_eV": 0.12, "onset_of_direct_absorption_at_10_per_μm_eV": 1.0, "direct_absorption_at_589_nm_per_μm": 54, "efficiency_of_an_ideal_solar_cell_0.5_μm_thick_by_direct_absorption_percent": 25.2}, "ground_state": {"method": "r²SCAN+rVV10", "program": "dft", "energy_above_hull_meV_per_atom": 35, "magnetic_order": "none"}, "notes_on_the_results": {"notes": ["Every transition is moved up by 0.28 eV, which without the coupling would make the least direct gap 1.39 eV, as in HSE06. The coupling narrows r²SCAN's least direct gap by 0.45 eV, to 0.66 eV, which the shift makes 0.94 eV. It narrows r²SCAN's band gap by 0.46 eV, and the same change turns the 1.27 eV in HSE06 into 0.82 eV.", "Up to 8 eV, the mean ε₂, smoothed by 0.1 eV, has a peak of 32 at 1.4 eV.", "Light of 589 nm lies above the direct gap, so the index there is the real part of a complex one, which we haven't tested and which can change fast with the wavelength. The mean index doesn't rise from 656 nm to 486, where it is 3.93 and 3.36, so it has no Abbe number.", "Sunlight (AM1.5G) offers 53.5 mA/cm² above the band gap of 0.82 eV, of which a film 500 nm thick on a mirror, with no reflection at its front, absorbs 51.6 by direct transitions. With only the radiative loss of a perfect absorber with that gap, a film's efficiency would be 25.2%.", "Without the coupling, by the same functional and shift, absorption would reach 1 per μm at 1.39 eV, which is 0.12 eV above its band gap of 1.27 eV; at 589 nm the absorption would be 66 per μm and the index 4.89; a film's efficiency would be 29.7%.", "HSE06's own gap with the coupling is 0.68 eV, where this spectrum takes 0.82."]}, "run_times": {"this_property": ["r²SCAN single point, 2 runs (14 atoms): 11 s (25 k-points) and 21 s (100 k-points) on 4 vCPUs (AMD EPYC).", "r²SCAN single point with band energies, 4 runs (14 atoms, 25 k-points): from 13 s (bands at 54 k-points) to 15 s (bands at 83 k-points) on 16 vCPUs (AMD EPYC), summing to 56 s.", "r²SCAN single point with band energies (14 atoms, 25 k-points, bands at 21 k-points): 18 s on 4 vCPUs (AMD EPYC).", "HSE06 single point with band energies (14 atoms, 50 k-points, bands at 8 k-points): 72 s on 16 vCPUs (AMD EPYC).", "r²SCAN+SOC single point with band energies (14 atoms, 25 k-points, with a search for the band edges over many further k-points): 22 s on 16 vCPUs (AMD EPYC).", "r²SCAN+SOC ground state and band symmetries (14 atoms, 4×4×4 k-mesh): 1.9 min on 16 vCPUs (AMD EPYC).", "r²SCAN+SOC single point with independent-particle optics (14 atoms, 100 k-points, 800-point k-mesh for the optics, 140 empty bands): 67 min on 16 vCPUs (AMD EPYC).", "r²SCAN single point with independent-particle optics (14 atoms, 100 k-points, 800-point k-mesh for the optics, 70 empty bands): 1.9 min on 16 vCPUs (AMD EPYC).", "r²SCAN single point with independent-particle optics (14 atoms, 4×4×4 k-mesh, 70 empty bands, k·p interpolation between the k-points): 35 min on 4 vCPUs (AMD EPYC).", "Together these used 22 vCPU-hours."]}}